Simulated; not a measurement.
{"formula": "Fe3AsN", "space_group": "I4/mcm", "property": "relaxed structure and formation energy", "method": {"name": "r²SCAN", "program": "dft", "known_error": "On magnetic metals in our tests, it missed measured formation enthalpies by 0.08 eV per atom and volumes by 2% on average. Its competing phases and elements may have used any of our builds. Put on one zero, their energies agreed within 0.13 meV per atom in nine of ten, but about one magnetic run in fifty ended in another state."}, "notes": ["A learned potential took the relaxation's first steps, and DFT finished it. No distortion of lower symmetry was looked for, except any that an order of spins or orbitals brings, so the crystal may be unstable against one.", "The hull is built from a list of measured and predicted phases of these elements, in the same method. Most of those were relaxed by a learned potential and then loosely by DFT, which in a few left the potential's cell as it was.", "In our tests the cohesive energies of 22 transition metals missed by 0.4 eV per atom on average, and a compound carries its elements' errors in proportion.", "The states at the Fermi level are averaged over about 0.1 eV.", "A label such as Fe1 counts that element's sites, in the structure's order.", "Our list of phases has no other structure of this formula, so none was compared.", "r²SCAN can give a metal moments that are too large, or that the real one lacks, and can choose the wrong order."], "values": {"formation_energy_eV_per_atom": -0.004, "energy_above_hull_meV_per_atom": 107, "cohesive_energy_eV_per_atom": 4.33, "band_gap_eV": 0.0, "states_at_fermi_level_per_eV_per_atom": 0.48, "unenhanced_sommerfeld_coefficient_mJ_per_K2_per_mol_of_atoms": 1.12, "density_g_per_cm3": 7.15, "volume_Å3_per_atom": 11.91, "magnetic_order": "antiferromagnetic", "kind_of_order_is_decided_in_this_method": true, "net_moment_μB_per_formula_unit": 0.0, "dimensions_of_bonding": 3, "is_polar": false, "nearest_neighbours_Å": {"Fe–N": 2.0, "Fe–As": 2.44}, "neighbours": {"Fe1": "2 N at 2.03 Å (180° apart), 4 As at 2.71 Å and 8 Fe at 2.85 Å [FeN₂As₄ octahedron]", "Fe2": "2 N at 2.00 Å (147° apart), 2 As at 2.44 Å and 9 Fe (1 at 2.71, 4 at 2.82 and 4 at 2.85 Å) [2 more As at 3.20 Å]", "As": "8 Fe (4 at 2.44 and 4 at 2.71 Å)", "N": "6 Fe (4 at 2.00 and 2 at 2.03 Å)"}, "lowest_mixture_of_other_formulas": [{"formula": "Fe8N", "space_group": "I4/mmm", "share_of_atoms": 0.386, "formation_energy_eV_per_atom": -0.06, "structure_is_from": "the Materials Project"}, {"formula": "FeN", "space_group": "F-43m", "share_of_atoms": 0.314, "formation_energy_eV_per_atom": -0.15, "structure_is_from": "the Materials Project"}, {"formula": "FeAs2", "space_group": "Pnnm", "share_of_atoms": 0.3, "formation_energy_eV_per_atom": -0.134, "structure_is_from": "the Materials Project"}], "energy_above_that_mixture_meV_per_atom": 107}, "structure": {"cell": {"a": 5.417, "c": 8.115}, "sites": [["Fe", "4a", 0, 0, 0.25], ["Fe", "8h", 0.1771, 0.6771, 0], ["As", "4b", 0, 0.5, 0.25], ["N", "4c", 0, 0, 0]], "relaxed_in": "r²SCAN", "before_relaxation": {"source": "a calculated one from the Alexandria database", "space_group": "I4/mcm", "cell": {"a": 5.249, "c": 7.77}, "sites": [["Fe", "4a", 0, 0, 0.25], ["Fe", "8h", 0.1798, 0.6798, 0], ["As", "4b", 0, 0.5, 0.25], ["N", "4c", 0, 0, 0]]}}, "notes_on_the_results": {"notes": ["Through its 4 As and 2 N, Fe1 shares edges with 12 Fe, and corners with 14 Fe (Fe–N/As–Fe 113 to 180°). Through its 2 As and 2 N, Fe2 shares edges with 5 Fe, and corners with 14 Fe (Fe–N/As–Fe 90 to 180°).", "The formation energy is relative to ferromagnetic bcc Fe, black As (not its usual form) and N₂ molecules.", "In its magnetic order, a distortion shifts atoms by up to 0.03 Å, which is averaged out in the structure that is given. Before that averaging, Fe1 has 2 N at 1.99 and 2.06 Å."]}, "run_times": {"relaxation_and_ground_state": ["The learned potential PET-OMat, first guess at the structure, which DFT may not use (10 atoms): 10 s on 4 vCPUs (AMD EPYC).", "r²SCAN single point, 28 runs: from 8 s (10 atoms, 7×7×7 k-mesh, light settings) to 35 s (10 atoms, 9×9×9 k-mesh, spin-polarised) on 4 vCPUs (AMD EPYC), summing to 10 min.", "r²SCAN single point, 18 runs (spin-polarised): from 8 s (20 atoms, 150 k-points, light settings) to 47 s (20 atoms, 216 k-points, light settings) on 16 vCPUs (AMD EPYC), summing to 5.8 min.", "r²SCAN relaxation, 8 runs (spin-polarised): from 15 s (10 atoms, 7×7×7 k-mesh, 7 steps) to 73 s (20 atoms, 192 k-points, 12 steps) on 16 vCPUs (AMD EPYC), summing to 4.8 min.", "r²SCAN single point with band energies (20 atoms, 392 k-points, bands at 134 k-points, spin-polarised): 41 s on 16 vCPUs (AMD EPYC).", "Together these used 3.7 vCPU-hours."]}}